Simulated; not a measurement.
{"formula": "InGa2N3", "space_group": "Cmc2_1", "property": "point defect", "of": {"defect": "C on N's site", "site": ["N", "4a", 0, 0.1926, 0.5935]}, "method": {"name": "r²SCAN supercell at one k-point, searched from several starting structures in PBEsol, corrected for its size, and set against HSE06's band edges", "program": "VASP 6.6.1, with our DFT code for the band edges and the permittivity, and pydefect 0.10.1 for the correction", "known_error": "Twenty-four acceptors' levels were 0.26 eV from measured ones on average, and mostly too deep; formation energies were 0.5 eV off for Schottky and Frenkel pairs, nearly all in halides, and a like calculation of neutral oxygen vacancies was 0.8 eV off."}, "notes": ["The remaining notes are on the crystal's structure and ground state.", "The gap in r²SCAN is typically 20 to 30% too narrow, by our tests."], "caution": "Some of these results are doubtful; see the notes after them.", "structure": {"cell": {"a": 9.919, "b": 5.72, "c": 5.335}, "sites": [["In", "4a", 0, 0.1751, 0], ["Ga", "8b", 0.1705, 0.3366, 0.4968], ["N", "4a", 0, 0.1926, 0.5935], ["N", "8b", 0.1804, 0.3467, 0.1304]], "relaxed_in": "r²SCAN", "starting_structure": "a calculated one from the Materials Project"}, "values": {"host_band_gap_eV": 2.16, "stable_charges": [0, -1], "transition_levels": [{"charges": "0/-1", "above_valence_band_eV": 0.99, "below_conduction_band_eV": 1.17}], "formation_energy_with_fermi_level_at_valence_band_top_eV": {"+1": 3.45, "0": 3.37, "-1": 4.36}, "formation_energy_with_fermi_level_in_mid_gap_eV": 3.28, "growth_for_these_energies": {"chemical_potentials_from_elements_at_0_K_eV": {"C": 0.0, "N": -0.2}, "in_equilibrium_with": ["the phases into which the crystal would decompose, in its place", "elemental C", "elemental In", "solid InN from the Materials Project"]}, "unpaired_electrons": {"0": 1, "-1": 0}, "capture_of_a_carrier": {"charge_before": 0, "captures": "electron", "zero_phonon_line_eV": 1.17, "relaxation_energy_eV": 0.41, "mean_phonon_energy_meV": 54, "huang_rhys_factor": 7.6, "classical_barrier_to_nonradiative_capture_eV": 0.35, "emission_peak_if_radiative_eV": 0.76, "emission_width_at_300_K_eV": 0.4}}, "ground_state": {"method": "r²SCAN", "program": "our DFT code", "energy_above_hull_meV_per_atom": 12, "magnetic_order": "none"}, "notes_on_the_results": {"notes": ["Charges from +1 to −1 were calculated, in a supercell of 72 atoms whose images lie 9.9 Å apart. There, at one mean-value k-point, away from Γ, VASP relaxed ten defect structures with PBEsol, and then, with r²SCAN, the best at each charge that the defect held. A relaxation stops, often at its first step in the second functional, once it is predicted to gain under 4 meV more in the first or 8 meV in the second, and that gain is counted. One that runs out of steps may have up to 50 meV left. The size correction (after Kumagai and Oba) uses a static permittivity of 10.6 to 12.0 by axis. Of two sites it is on the one that is lowest at a charge of −1, by 0.10 eV in PBEsol. Its other charges were started only there, and on another site its levels may differ.", "Aligned by the mean electrostatic potential, HSE06's valence-band top lies 0.53 eV below r²SCAN's, and its conduction-band bottom 0.23 eV above r²SCAN's, whose gap is 1.40 eV with the supercell's settings. Unless it is said below, a deep level stays put while those edges move, so its depth changes by that edge's shift.", "No positive state was found to be stable in the gap (though the crossing (+1/0) lies only 0.08 eV inside the valence band).", "At a charge of −1, it has 2 Ga at 1.94 Å and 2 In at 2.15 Å, where N had 2 Ga at 1.95 Å and 2 In at 2.17 Å. At a charge of 0, with one unpaired electron and 39% of the atoms' spin on one C, it has 2 Ga at 1.96 Å and 2 In at 2.22 Å, where N had 2 Ga at 1.95 Å and 2 In at 2.17 Å.", "By these energies the crystal can't form from N₂ at 1000 K and 1 bar (−1.03 eV for N), so, of the growths that its competing phases allow, the one that needs the least of that gas is taken, whether or not it is the best. These energies put the crystal 12 meV per atom above its competing phases of other formulas, which is within the functional's error, so it is taken as level with them, which narrows the chemical potentials' range or fixes them.", "At a charge of 0 the defect can capture an electron from the conduction-band bottom, which frees 1.17 eV. The atoms then move, by 1.7 amu^½ Å in mass-weighted distance, and give 0.41 eV to phonons, so the emission peaks at 0.76 eV. Of that relaxation, 0.16 eV is the correction for the cell's size, mostly for the ions' polarisation beyond it. The motion and its forces are only those within the cell. By the forces that set off that motion, the phonons' mean energy is 54 meV, and so the Huang–Rhys factor is 7.6. That makes the band 0.35 eV wide at half its height in the cold, and 0.40 eV at 300 K. The two states' parabolas cross 0.35 eV up, which is the classical barrier to capture without light. Any error in HSE06's gap passes into these energies. Stiff modes rule the phonons' mean energy, so the Huang–Rhys factor is a lower bound. In our tests in GaN, this method's emission peaks were 0.15 to 0.9 eV too low.", "At a charge of +1, where it isn't stable, the last carriers may be the band's own, which only so small a cell holds near the defect. Only the nearest neighbours are listed, so longer bonds may be left out."]}, "run_times": {"this_property": ["Our DFT code, r²SCAN single point (12 atoms, 72 k-points): 5 s on 4 vCPUs (Intel Xeon 6975P-C).", "Our DFT code, HSE06 single point (12 atoms, 90 k-points): 46 s on 16 vCPUs (AMD EPYC).", "Our DFT code, r²SCAN single point with band energies (12 atoms, 150 k-points, bands at 4 k-points): 10 s on 4 vCPUs (AMD EPYC 9R45).", "Our DFT code, r²SCAN DFPT Γ-point phonons, permittivity and Born charges with their ground state (12 atoms, 144 k-points, 576-point k-mesh for the density and further k-points of its own for the field's response): 6.2 min on 4 vCPUs (AMD EPYC).", "pydefect, finite-size charge corrections, 16 runs: 2 to 4 s each on 4 vCPUs, summing to 48 s.", "Its runs, timed or not, include those on the perfect crystal, and any on an element, but not those behind its hull of competing phases."]}}